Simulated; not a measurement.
{"formula": "AlH4", "space_group": "P-31m", "property": "orbital make-up of the electronic states", "method": {"name": "r²SCAN+rVV10, with Löwdin's projections of the states", "program": "our DFT code", "known_error": "In our tests on 61 crystals, our DFT code and VASP agreed within 0.05 eV on a centre and 1 point on a share nine times in ten, but another choice of orbitals often changes a share by 10 to 60% of itself, and typically moves a centre by 0.1 eV, or by 0.3 for an early metal's d and 0.7 for a metal's p."}, "notes": ["Our DFT code projects the states on free atoms' orbitals, made orthogonal by Löwdin's method, and our own script averages over energy, so counts and shares are approximate.", "A shell's centre is the mean energy of the middle 80% of its filled states, over all its element's atoms, and its marks are the means around their 10% and 90% points. Its count includes its share of the bonds, so a formally empty shell has one too.", "Energies are from the valence-band top, and states are counted down to −12 eV, or −17 for Al 3p. A shell may have gaps between its marks, so its centre is a mean and needn't be a level. Weight in a distant band can pull a mark far out, and the centre too.", "The shares of the highest filled and the lowest empty state are means over any states that are degenerate with them. Those within 0.3 eV can differ, since a flatter band nearby can outweigh that state.", "The remaining notes are on the crystal's structure and ground state.", "The gap in r²SCAN+rVV10 is typically 20 to 30% too narrow, by our tests."], "caution": "Some of these results are doubtful; see the notes after them.", "values": {"filled_shells": {"Al 3p": {"electrons_per_atom": 1.7, "centre_eV": -3.01, "lower_mark_eV": -5.9, "upper_mark_eV": -0.7}, "H 1s": {"electrons_per_atom": 1.1, "centre_eV": -2.28, "lower_mark_eV": -5.7, "upper_mark_eV": -0.1}}, "shares_within_0.3_eV_of_the_valence_band_top_percent": {"H 1s": 87, "Al 3p": 9, "the rest": 4}, "shares_within_0.3_eV_of_the_conduction_band_bottom_percent": {"H 1s": 1, "Al 3p": 1, "the rest": 98}, "shares_of_the_highest_filled_state_percent": {"H 1s": 97, "the rest": 3}, "shares_of_the_lowest_empty_state_percent": {"the rest": 100}}, "structure": {"cell": {"a": 4.506, "c": 6.713}, "sites": [["Al", "2c", "1/3", "2/3", 0], ["H", "2e", 0, 0, 0.4445], ["H", "6k", 0.358, 0, 0.1425]], "relaxed_in": "r²SCAN+rVV10", "starting_structure": "a calculated one from the Alexandria database"}, "ground_state": {"method": "r²SCAN+rVV10", "program": "our DFT code", "energy_above_hull_meV_per_atom": 47, "magnetic_order": "none"}, "notes_on_the_results": {"notes": ["The rest of the states lies in shells that aren't named, such as most elements' outer s, or in no orbital, as between the atoms. At the conduction-band bottom it is so large that the named shells are a poor description.", "The remaining notes are on the crystal's structure and ground state.", "The crystal's relaxation began in space group C2/m with 10 atoms in the primitive cell, and ended within 0.03 Å of the higher symmetry of space group P-31m."]}, "run_times": {"this_property": ["Our DFT code, r²SCAN+rVV10 single point with density of states (10 atoms, 196 k-points, 1,764-point k-mesh for the density of states): 14 s on 16 vCPUs (Intel Xeon)."]}}